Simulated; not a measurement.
{"formula": "Ba2SrBiO5", "space_group": "Cmc2_1", "property": "band gap", "method": {"name": "HSE06, without phonons or spin–orbit coupling, but for the values that name the coupling", "program": "dft", "known_error": "In our tests HSE06 closed several narrow gaps, of up to 0.3 eV, and an optical one of 0.75 eV. A zero can also be false where the real crystal has a lower symmetry."}, "notes": ["The calculation keeps the crystal's symmetry, so it could miss a gap that needs orbitals or charges to order, or atoms to pair."], "caution": "The crystal's structure or ground state is in some doubt; see the notes after the results.", "structure": {"cell": {"a": 3.877, "b": 14.954, "c": 11.336}, "sites": [["Ba", "4a", 0, 0.1103, 0], ["Ba", "4a", 0, 0.1451, 0.4065], ["Sr", "4a", 0, 0.2214, 0.684], ["Bi", "4a", 0, 0.4716, 0.2325], ["O", "4a", 0, 0.0496, 0.6528], ["O", "4a", 0, 0.2785, 0.0336], ["O", "4a", 0, 0.3302, 0.3149], ["O", "4a", 0, 0.384, 0.6922], ["O", "4a", 0, 0.4897, 0.9088]], "relaxed_in": "r²SCAN", "starting_structure": "a calculated one from the Alexandria database"}, "values": {"band_gap_eV": 0.0, "band_gap_with_spin_orbit_eV": 0.0}, "ground_state": {"method": "r²SCAN", "program": "dft", "energy_above_hull_meV_per_atom": 91, "band_gap_eV": 0.0, "band_gap_with_spin_orbit_eV": 0.0, "magnetic_order": "none"}, "notes_on_the_results": {"notes": ["When HSE06 is made self-consistent with spin–orbit coupling, there is still no gap.", "The remaining notes are on the crystal's structure and ground state.", "By the formula's charges, its Bi has a partly filled s shell, so in the real crystal those ions may split into two valences and open a gap. In our tests BaBiO₃, SrBiO₃ and BiO₂ were metals with one Bi site, but had gaps in lower forms with two."]}, "run_times": {"this_property": ["HSE06 single point with band energies (18 atoms, 81 k-points, bands at 9 k-points): 1.9 min on 16 vCPUs (Intel Xeon).", "r²SCAN+SOC single point with band energies (18 atoms, 96 k-points, with a search for the band edges over many further k-points): 55 s on 16 vCPUs (Intel Xeon).", "HSE06+SOC single point with band energies (18 atoms, 81 k-points, bands at 3 k-points): 14 min on 16 vCPUs (Intel Xeon).", "Together these used 4.5 vCPU-hours."]}}